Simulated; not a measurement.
{"formula": "CdO", "space_group": "P3m1", "property": "Bader charges", "method": {"name": "r²SCAN, with Bader's analysis of the density", "program": "our DFT code", "known_error": "In our tests on over 100 crystals, our DFT code's and VASP's mean charges of an element differed by 0.01 e in the median, and by about 0.3 e at most, in perchlorates, where our DFT code's match a calculation with all the electrons."}, "notes": ["A Bader charge is not an oxidation state: in a salt it's usually smaller, and in an alloy it also counts how the atoms share the space.", "Our own script averages the atoms' charges, and gives any maximum of the density on a bond between two like atoms of a non-metal or metalloid to those atoms.", "The remaining notes are on the crystal's structure and ground state.", "The gap of an oxide of Zn, Cd, In or tetravalent Sn in r²SCAN is often half the real one."], "values": {"mean_charges_e": {"Cd": 1.21, "O": -1.21}, "mean_basin_volumes_Å3": {"Cd": 17.7, "O": 14.9}}, "structure": {"cell": {"a": 3.618, "c": 17.248}, "sites": [["Cd", "1a", 0, 0, 0], ["Cd", "1a", 0, 0, 0.3329], ["Cd", "1a", 0, 0, 0.6662], ["Cd", "1b", "1/3", "2/3", 0.1667], ["Cd", "1b", "1/3", "2/3", 0.4991], ["Cd", "1c", "2/3", "1/3", 0.8329], ["O", "1a", 0, 0, 0.2051], ["O", "1a", 0, 0, 0.5379], ["O", "1a", 0, 0, 0.8716], ["O", "1b", "1/3", "2/3", 0.0389], ["O", "1b", "1/3", "2/3", 0.3713], ["O", "1c", "2/3", "1/3", 0.7051]], "relaxed_in": "r²SCAN", "starting_structure": "a calculated one from the Alexandria database"}, "ground_state": {"method": "r²SCAN", "program": "our DFT code", "energy_above_hull_meV_per_atom": 84, "magnetic_order": "none"}, "notes_on_the_results": {"notes": ["The remaining notes are on the crystal's structure and ground state.", "The crystal lies 84 meV per atom above another structure of this formula, a measured one (COD 9006671) in space group Fm-3m."]}, "run_times": {"this_property": ["Our DFT code, r²SCAN single point with Bader charges (12 atoms, 300 k-points): 24 s on 4 vCPUs (AMD EPYC)."]}}